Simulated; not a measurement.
{"formula": "FeSe2", "space_group": "Pnnm", "property": "relaxed structure and formation energy", "method": {"name": "r²SCAN", "program": "dft", "known_error": "On compounds other than oxides and halides in our tests, it missed measured formation enthalpies by 0.06 eV per atom and volumes by 1.6% on average."}, "notes": ["A learned potential took the relaxation's first steps, and DFT finished it. No distortion of lower symmetry was looked for, except any that an order of spins or orbitals brings, so the crystal may be unstable against one.", "The hull is built from a list of measured and predicted phases of these elements, in the same method. Most of those were relaxed by a learned potential and then loosely by DFT, which in a few left the potential's cell as it was.", "In our tests the cohesive energies of 22 transition metals missed by 0.4 eV per atom on average, and a compound carries its elements' errors in proportion.", "The formation energy is relative to ferromagnetic bcc Fe and trigonal Se."], "values": {"formation_energy_eV_per_atom": -0.301, "energy_above_hull_meV_per_atom": 0, "cohesive_energy_eV_per_atom": 3.54, "band_gap_eV": 0.79, "gap_is_direct": false, "least_direct_gap_eV": 1.31, "density_g_per_cm3": 7.19, "volume_Å3_per_atom": 16.45, "magnetic_order": "none", "dimensions_of_bonding": 3, "is_polar": false, "nearest_neighbours_Å": {"Fe–Se": 2.36}, "neighbours": {"Fe": "6 Se (2 at 2.36 and 4 at 2.38 Å) [FeSe₆ octahedron, angles 82 to 98°]", "Se": "3 Fe (1 at 2.36 and 2 at 2.38 Å) and 1 Se at 2.53 Å"}, "shortest_distances_of_other_pairs_Å": {"Fe–Fe": 3.58}, "lowest_mixture_of_other_formulas": [{"formula": "Fe3Se4", "space_group": "Fd-3m", "share_of_atoms": 0.778, "formation_energy_eV_per_atom": -0.357, "structure_is_by_analogy": true}, {"formula": "Se", "share_of_atoms": 0.222}], "energy_above_that_mixture_meV_per_atom": -23}, "measured": ["Measured at 198 K: a = 4.788 Å, b = 5.778 Å and c = 3.582 Å (Lavina et al., Crystals, 2018; COD 9017436). The relaxed volume is 0.4% smaller. In the measured cell, the relaxed fractional coordinates put every atom within 0.01 Å of its measured place.", "The measured enthalpy of formation is −0.376 ± 0.052 eV per atom, at 298 K, taken here to be of the form with space group Pnnm (quoted by Matulová et al., International Journal of Molecular Sciences, 2022).", "The measured bulk modulus is 114.1 GPa, with its pressure derivative fixed at 4.6, at room temperature, by X-ray diffraction under pressure, on a single crystal (Lavina et al., Crystals, 2018).", "The measured heat capacity is 24.3 J/(K·mol of atoms), at 298 K (quoted by Matulová et al., International Journal of Molecular Sciences, 2022).", "The measured standard entropy is 28.97 J/(K·mol of atoms), at 298 K, from published data (assessed by Robie and Hemingway, U.S. Geological Survey Bulletin 2131, 1995).", "A measured enthalpy of formation is usually for about 298 K, and from the elements in their standard states. It includes zero-point motion and the heat that the compound and its elements take up from 0 K, which a calculated formation energy leaves out.", "Measured: band gap 0.9 eV.", "Measured: density 7.05 g/cm³ (marcasite, from X-ray cell).", "Measured: density 7.134 g/cm³ (300 K).", "Measured: density 7.07 g/cm³ (ferroselite, calculated from unit cell, X-ray density).", "Measured: formation enthalpy -108.7 kJ/mol (powder, 298.15 K, assessed thermochemical data).", "Measured: formation enthalpy -109 kJ/mol (give or take 0.052, at 298 K).", "Measured: volume 16.51 Å³/atom (148 K, diffraction).", "Measured: volume 16.61 Å³/atom (diffraction).", "Measured: volume 16.52 Å³/atom (198 K, diffraction)."], "structure": {"cell": {"a": 4.783, "b": 5.759, "c": 3.583}, "sites": [["Fe", "2a", 0, 0, 0], ["Se", "4g", 0.2134, 0.3697, 0]], "relaxed_in": "r²SCAN", "before_relaxation": {"source": "a measured one from the Crystallography Open Database", "space_group": "Pnnm", "cell": {"a": 4.788, "b": 5.778, "c": 3.582}, "sites": [["Fe", "2a", 0, 0, 0], ["Se", "4g", 0.2148, 0.3692, 0]]}}, "notes_on_the_results": {"notes": ["The Fe₃Se₄ in the mixture lies 39 meV per atom below a measured form, which is in space group C2/m (COD 1527086).", "Another structure of this formula, one from the Materials Project in space group Pa-3, lies 32 meV per atom above the crystal.", "The relaxed crystal is itself among the listed phases, one from the Materials Project, and the Materials Project or the COD lists a sample in its space group.", "This is the lowest state found from seven collinear starts. With the two compared states relaxed and with the full k-points, the best magnetic state is antiferromagnetic, with moments of up to 3.2 μB, and lies 46 meV per Fe higher.", "The band gap is indirect, from a point near k = (0.37, 0, 0) to the zone-boundary point k = (0, 0.5, 0.5). The least direct gap lies at a point near k = (0, 0.36, 0). Here k is in the reciprocal axes of the conventional cell.", "At its size, the gap in r²SCAN is typically 20 to 40% too narrow, by our tests, and can be under half the real one."]}, "run_times": {"relaxation_and_ground_state": ["r²SCAN single point, 11 runs: from 4 s (6 atoms, 120 k-points, light settings) to 2.0 min (6 atoms, 120 k-points, spin-polarised, light settings) on 4 vCPUs, summing to 9.2 min.", "r²SCAN single point, 3 runs (spin-polarised): from 10 s (12 atoms, 150 k-points, light settings) to 41 s (6 atoms, 756 k-points) on 16 vCPUs, summing to 71 s.", "r²SCAN relaxation (6 atoms, 200 k-points, 7 steps): 61 s on 4 vCPUs (Intel Xeon).", "r²SCAN relaxation (6 atoms, 320 k-points, spin-polarised, 7 steps): 60 s on 16 vCPUs (AMD EPYC).", "r²SCAN single point with band energies, 2 runs (6 atoms, 240 k-points): 9 s (bands at 76 k-points) and 20 s (bands at 222 k-points) on 4 vCPUs.", "Together these used 78 vCPU-minutes."]}}